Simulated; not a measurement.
{"material": "amorphous SiO₂/largely crystalline HfO₂ with an oxide layer of 75% Ga and 25% Ba", "family": "dipole layers between amorphous silica and largely crystalline hafnia", "design": {"dopant": "Ga", "codopant": "Ba", "share": 25}, "added_cations_1e14_per_cm2": {"Ba": 1.81, "Ga": 5.44}, "method": "Learned potentials made this structure. NEP89 quenched the two films, and PET-MAD relaxed them, and then, with every mass set to 25 u, melted the middle of the stack at 5000 K, held it at 3200 K for 4.5 ps, cooled it to 1400 K in 9 ps and then to 100 K, and relaxed it. r²SCAN at 500 eV (PAW, Γ point, dipole correction) then relaxed it for up to 12 steps, towards 0.12 eV/Å. Atoms tagged 0 stayed where the potentials put them, and those tagged 2 moved as one body. The undoped stacks' and crystalline oxides' values were calculated beforehand in the DFT code, with the same PAW files. A threshold shift is the vacuum step of a blank, which is the same stack with a layer of HfO₂, less this stack's.", "check_against_measurements": "This method missed its check: for six elements, differences between mean shifts were 0.32 V off, where 0.25 was allowed and predicting no change gives 0.44. That supports a large change's direction, and not its size. The other quantities are unchecked. No measured shift was compared for Ba. No measured shift was compared for Ga.", "limits": "There is no silicon channel, gate metal or fixed charge, and the layer was put at the interface by hand. The potentials have no explicit long-range electrostatics. PET-MAD's energies favour large dipoles more than r²SCAN's do, so it probably exaggerates differences between layers. The slab's free faces can set its gap. The melt's height is fixed by an assumed volume for each oxide, which the added thickness mostly repeats.", "note": "This is one small glass. Its step scatters from glass to glass by 0.6 to 1.2 V, depending on the layer, so only the mean of many is a prediction. A state's shares are as the DFT code divides it among the atoms, and another division would give other shares.", "zero_of_the_shifts": "The blank only adds HfO₂ to HfO₂, which should shift nothing, yet its vacuum step lies 0.26 ± 0.05 V from that of the stack with no layer, for an unknown cause. So the zero of these shifts is unsure by about that much, and those from the blank were mostly more negative than the measured ones.", "threshold_shift_of_all_cells_V": {"mean": -0.39, "standard_error": 0.079, "cells": 128, "mean_from_the_stack_with_no_layer": -0.126}, "r2SCAN": {"vacuum_step_hafnia_less_silica_eV": -1.816, "slab_gap_eV": 4.017, "highest_filled_state_shares": {"O": 0.94, "Si": 0.05, "Hf": 0.0, "Ba": 0.01, "Ga": 0.0}, "lowest_empty_state_shares": {"O": 0.45, "Si": 0.0, "Hf": 0.49, "Ba": 0.01, "Ga": 0.05}, "threshold_shift_V": 0.224, "largest_force_left_eV_per_angstrom": 0.08, "dopants": {"Ba": {"effective_coordination_number": 5.6, "oxygen_bond_angstrom": 2.752, "share_of_its_oxygens_on_Si": 0.67, "share_of_its_oxygens_on_Hf": 0.25}, "Ga": {"effective_coordination_number": 4.04, "oxygen_bond_angstrom": 1.863, "share_of_its_oxygens_on_Si": 0.32, "share_of_its_oxygens_on_Hf": 0.64}}, "Si_O_Si_bridges": 43, "oxygens_on_one_Si": 10, "O_O_bonds": 0}, "structure_from_the_learned_potentials": {"cell_angstrom": [10.5, 10.5, 29.0], "elements": "O O O Si O O Si O O Si Si Si O O Si Si O Si O Si O Si Si Si O O Si O Si O O O Si Si O O Si O O Si O O Si O O O O O O O O O O Si O Si Si O O Si O O O O O O O O Si O O O O O O O Hf Hf Hf Hf Hf Hf O Hf O Hf O O O O Hf O Hf O O O Hf O O Hf O O O O O O Hf Hf O O O O Hf Hf O O O O O O O O O O Hf O O O O O Hf Hf Hf Hf O Hf O Hf O O O O O Hf O O O Ba Ga O O Ga Ga O Ga O Ga O O Ga Ba O O", "tags": "1001000010000011101111011111001000101000010000101111001100011000011101012112222121111112122211222211221111112121212121112122212122112222121212211111111111111111111", "positions_angstrom": [[1.698, 10.126, 12.954], [1.394, 6.51, 7.508], [8.62, 4.161, 5.25], [0.471, 6.634, 11.149], [8.257, 10.079, 8.79], [5.277, 7.773, 5.722], [3.845, 8.242, 6.29], [9.301, 0.424, 6.689], [5.103, 8.338, 10.231], [4.896, 7.31, 9.001], [1.675, 0.043, 8.876], [8.517, 4.153, 8.378], [9.757, 8.275, 7.422], [2.667, 0.768, 7.839], [8.652, 10.087, 10.441], [7.988, 2.02, 12.326], [6.449, 2.464, 12.435], [6.628, 7.547, 6.576], [4.198, 5.99, 9.667], [3.221, 0.165, 13.115], [4.09, 2.131, 10.013], [7.313, 8.868, 12.935], [4.367, 3.67, 6.293], [4.758, 8.26, 11.817], [10.26, 9.857, 10.772], [9.799, 5.715, 11.845], [8.535, 4.774, 11.373], [0.696, 7.879, 12.142], [2.022, 5.938, 6.125], [6.277, 7.185, 8.143], [7.917, 8.956, 11.388], [3.202, 4.806, 6.159], [3.911, 0.792, 6.828], [8.727, 9.536, 7.34], [6.389, 2.92, 9.671], [3.847, 7.892, 7.894], [0.374, 9.478, 12.27], [3.892, 2.138, 5.87], [4.679, 3.568, 7.882], [0.535, 7.675, 8.228], [0.061, 2.708, 6.419], [8.97, 3.319, 11.999], [7.195, 4.681, 5.921], [7.486, 8.92, 6.508], [1.434, 8.998, 8.472], [0.747, 5.16, 5.408], [8.08, 8.055, 14.122], [3.81, 9.864, 6.048], [0.064, 7.073, 9.663], [8.251, 1.001, 11.11], [9.754, 9.952, 13.307], [1.576, 2.819, 10.752], [7.202, 4.192, 7.459], [10.064, 4.243, 6.07], [7.022, 5.058, 11.871], [3.479, 5.75, 11.113], [5.148, 2.332, 8.811], [7.341, 6.294, 5.86], [0.371, 0.977, 8.675], [2.73, 1.767, 10.804], [2.326, 0.239, 10.33], [2.702, 7.331, 5.536], [9.688, 4.899, 7.521], [8.979, 2.593, 8.495], [5.714, 4.137, 5.443], [1.835, 5.699, 11.116], [4.191, 4.465, 11.802], [8.478, 4.89, 9.781], [9.943, 1.676, 7.543], [3.735, 7.029, 12.085], [5.21, 1.019, 7.824], [4.152, 9.638, 12.306], [9.905, 0.855, 23.75], [1.255, 9.386, 18.254], [9.556, 10.013, 16.164], [1.155, 3.248, 21.734], [2.908, 4.665, 22.215], [1.155, 2.002, 23.322], [8.161, 7.247, 23.325], [10.34, 5.761, 18.012], [6.407, 4.666, 22.214], [8.014, 3.074, 19.521], [6.285, 1.925, 19.755], [8.302, 7.994, 19.723], [0.679, 3.748, 17.722], [2.707, 0.341, 18.506], [3.135, 7.254, 19.583], [8.167, 8.496, 21.742], [6.201, 7.201, 19.386], [1.157, 5.776, 21.934], [9.908, 9.911, 22.228], [1.159, 8.497, 21.741], [1.181, 3.052, 19.631], [1.708, 6.162, 17.59], [9.911, 8.544, 23.704], [2.907, 8.545, 23.698], [8.156, 2.0, 23.32], [2.905, 3.298, 23.69], [6.803, 6.713, 16.418], [8.342, 8.083, 16.087], [9.906, 3.296, 23.695], [4.656, 0.527, 21.931], [0.65, 1.28, 18.998], [9.667, 9.594, 20.085], [6.479, 9.691, 20.052], [2.804, 4.432, 19.989], [6.608, 5.62, 18.116], [4.051, 2.003, 15.812], [4.658, 5.78, 21.926], [9.897, 4.089, 19.972], [6.404, 3.297, 23.686], [4.813, 1.916, 17.747], [2.905, 9.914, 22.224], [6.404, 0.471, 18.258], [2.912, 6.103, 23.743], [6.408, 4.43, 20.067], [8.159, 0.523, 21.935], [8.399, 1.285, 18.542], [3.21, 1.618, 12.38], [3.019, 1.958, 19.702], [2.906, 0.857, 23.746], [10.453, 7.166, 19.529], [1.154, 0.525, 21.937], [4.654, 3.253, 21.731], [6.406, 9.914, 22.223], [6.669, 10.245, 13.417], [6.408, 6.103, 23.742], [2.279, 1.305, 16.83], [8.162, 3.248, 21.733], [8.159, 5.776, 21.931], [9.884, 10.374, 18.232], [4.698, 3.157, 19.486], [4.655, 2.003, 23.316], [4.66, 7.249, 23.321], [9.907, 6.101, 23.747], [9.908, 4.663, 22.219], [2.788, 3.464, 15.368], [1.158, 7.248, 23.326], [5.727, 2.644, 14.994], [6.409, 8.545, 23.695], [2.91, 9.655, 20.205], [4.658, 8.502, 21.739], [6.404, 0.856, 23.744], [4.745, 8.524, 19.695], [9.692, 6.756, 16.428], [6.037, 7.827, 12.7], [8.347, 1.653, 13.913], [5.969, 5.297, 14.23], [3.082, 5.709, 18.609], [6.687, 0.275, 16.309], [8.414, 6.212, 18.803], [1.457, 8.228, 19.763], [1.292, 2.783, 16.275], [0.243, 2.143, 14.955], [9.792, 0.617, 14.71], [4.553, 9.84, 18.18], [5.77, 3.646, 11.231], [7.643, 3.937, 17.797], [4.631, 4.822, 18.101], [6.677, 1.077, 14.669], [1.183, 3.626, 12.962], [8.148, 9.011, 18.004], [3.742, 0.431, 14.606]]}, "structure_after_r2SCAN": {"cell_angstrom": [10.5, 10.5, 29.0], "elements": "O O O Si O O Si O O Si Si Si O O Si Si O Si O Si O Si Si Si O O Si O Si O O O Si Si O O Si O O Si O O Si O O O O O O O O O O Si O Si Si O O Si O O O O O O O O Si O O O O O O O Hf Hf Hf Hf Hf Hf O Hf O Hf O O O O Hf O Hf O O O Hf O O Hf O O O O O O Hf Hf O O O O Hf Hf O O O O O O O O O O Hf O O O O O Hf Hf Hf Hf O Hf O Hf O O O O O Hf O O O Ba Ga O O Ga Ga O Ga O Ga O O Ga Ba O O", "tags": "1001000010000011101111011111001000101000010000101111001100011000011101012112222121111112122211222211221111112121212121112122212122112222121212211111111111111111111", "positions_angstrom": [[1.609, 10.112, 12.937], [1.394, 6.51, 7.508], [8.62, 4.161, 5.25], [0.446, 6.59, 11.121], [8.257, 10.079, 8.79], [5.277, 7.773, 5.722], [3.845, 8.242, 6.29], [9.301, 0.424, 6.689], [5.057, 8.354, 10.216], [4.896, 7.31, 9.001], [1.675, 0.043, 8.876], [8.517, 4.153, 8.378], [9.757, 8.275, 7.422], [2.667, 0.768, 7.839], [8.626, 10.052, 10.432], [7.928, 1.984, 12.311], [6.383, 2.411, 12.397], [6.628, 7.547, 6.576], [4.203, 5.978, 9.648], [3.138, 0.125, 13.087], [4.091, 2.147, 10.025], [7.256, 8.798, 12.879], [4.367, 3.67, 6.293], [4.685, 8.234, 11.787], [10.231, 9.808, 10.759], [9.778, 5.671, 11.824], [8.496, 4.747, 11.368], [0.682, 7.824, 12.127], [2.022, 5.938, 6.125], [6.277, 7.185, 8.143], [7.871, 8.904, 11.341], [3.202, 4.806, 6.159], [3.911, 0.792, 6.828], [8.727, 9.536, 7.34], [6.403, 2.902, 9.654], [3.847, 7.892, 7.894], [0.317, 9.409, 12.254], [3.892, 2.138, 5.87], [4.679, 3.568, 7.882], [0.535, 7.675, 8.228], [0.061, 2.708, 6.419], [8.912, 3.288, 12.0], [7.195, 4.681, 5.921], [7.486, 8.92, 6.508], [1.434, 8.998, 8.472], [0.747, 5.16, 5.408], [7.99, 7.932, 14.051], [3.81, 9.864, 6.048], [0.042, 7.062, 9.648], [8.242, 0.963, 11.115], [9.663, 9.824, 13.278], [1.56, 2.811, 10.739], [7.202, 4.192, 7.459], [10.064, 4.243, 6.07], [6.981, 5.029, 11.853], [3.44, 5.711, 11.065], [5.148, 2.332, 8.811], [7.341, 6.294, 5.86], [0.371, 0.977, 8.675], [2.721, 1.77, 10.799], [2.327, 0.241, 10.325], [2.702, 7.331, 5.536], [9.688, 4.899, 7.521], [8.979, 2.593, 8.495], [5.714, 4.137, 5.443], [1.802, 5.653, 11.054], [4.162, 4.443, 11.772], [8.458, 4.885, 9.78], [9.943, 1.676, 7.543], [3.674, 6.992, 12.04], [5.21, 1.019, 7.824], [4.062, 9.594, 12.283], [9.66, 0.613, 23.649], [1.009, 9.177, 18.13], [9.357, 9.868, 16.09], [0.911, 3.006, 21.633], [2.663, 4.424, 22.114], [0.911, 1.761, 23.221], [7.916, 7.006, 23.224], [10.077, 5.539, 17.944], [6.163, 4.425, 22.113], [7.785, 2.88, 19.429], [6.06, 1.725, 19.693], [8.047, 7.81, 19.619], [0.472, 3.542, 17.65], [2.452, 0.128, 18.391], [2.895, 7.054, 19.455], [7.922, 8.255, 21.641], [5.935, 7.003, 19.245], [0.912, 5.534, 21.834], [9.663, 9.67, 22.127], [0.914, 8.255, 21.64], [0.966, 2.837, 19.538], [1.44, 5.957, 17.503], [9.666, 8.302, 23.603], [2.662, 8.304, 23.597], [7.912, 1.759, 23.219], [2.66, 3.056, 23.589], [6.602, 6.554, 16.325], [8.161, 7.892, 16.011], [9.661, 3.055, 23.594], [4.411, 0.285, 21.83], [0.438, 1.07, 18.889], [9.437, 9.381, 19.988], [6.247, 9.468, 19.954], [2.57, 4.228, 19.889], [6.378, 5.424, 18.004], [3.933, 1.926, 15.752], [4.414, 5.538, 21.826], [9.669, 3.884, 19.877], [6.16, 3.055, 23.585], [4.654, 1.795, 17.67], [2.66, 9.672, 22.123], [6.169, 0.307, 18.17], [2.667, 5.861, 23.642], [6.177, 4.231, 19.96], [7.914, 0.282, 21.834], [8.173, 1.096, 18.479], [3.167, 1.592, 12.382], [2.796, 1.752, 19.58], [2.662, 0.615, 23.645], [10.201, 6.969, 19.424], [0.91, 0.283, 21.836], [4.409, 3.012, 21.63], [6.162, 9.673, 22.122], [6.618, 10.167, 13.381], [6.164, 5.862, 23.641], [2.141, 1.159, 16.736], [7.918, 3.006, 21.632], [7.914, 5.535, 21.83], [9.64, 10.197, 18.142], [4.473, 2.961, 19.399], [4.41, 1.761, 23.215], [4.415, 7.008, 23.22], [9.663, 5.86, 23.646], [9.664, 4.421, 22.118], [2.652, 3.379, 15.336], [0.914, 7.007, 23.225], [5.59, 2.59, 14.935], [6.165, 8.304, 23.594], [2.659, 9.443, 20.098], [4.413, 8.26, 21.638], [6.16, 0.615, 23.643], [4.504, 8.33, 19.588], [9.473, 6.534, 16.347], [5.965, 7.78, 12.648], [8.246, 1.586, 13.894], [5.73, 5.28, 14.117], [2.831, 5.499, 18.494], [6.473, 0.198, 16.234], [8.159, 6.017, 18.735], [1.211, 8.016, 19.636], [1.157, 2.637, 16.201], [0.145, 2.002, 14.863], [9.657, 0.498, 14.661], [4.318, 9.676, 18.094], [5.742, 3.618, 11.199], [7.466, 3.758, 17.707], [4.399, 4.635, 18.001], [6.543, 1.026, 14.601], [1.104, 3.594, 12.95], [7.919, 8.827, 17.897], [3.673, 0.337, 14.579]]}, "run_times": ["melt and quench of 2 cells with the learned potential PET-MAD, 64 runs (163 atoms): 2,168 to 7,586 s each on 4 vCPUs (AMD EPYC, Intel Xeon).", "r²SCAN relaxation, 128 runs (163 atoms): 116 to 710 s each on 16 vCPUs (AMD EPYC, Intel Xeon).", "HSE06 single point, 4 runs (163 atoms): 454 to 679 s each on 16 vCPUs (AMD EPYC)."]}